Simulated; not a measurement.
{"subject": "A step of wet etching: the Si–C bond of Si(OH)₃–CH₂OH, attacked in water by F⁻, with 3 further water molecules", "context": "The cluster is a free molecule that stands for one site of a low-k film, as made or after a plasma, with no lattice to hold it. The etchant is met in ammonium fluoride and buffered HF. Clusters and etchants are crossed systematically, so this needn't be a workable etch, and one step's rate isn't a film's etch rate.", "cluster_smiles": "O[Si:1](O)(O)[CH2:2]O", "etchant_smiles": "[F-:3]", "numbered_atoms": "1 is the centre, 2 leaves it, and 3 or an atom like it attacks. Protons on N, O, S and halogens are free to move, so the names are of the starting forms.", "total_charge": -1, "method": {"search": "A learned potential (OrbMol-v2), with a correction for the solvent that we fitted to DFT, searched at random for the complexes, intermediates and saddles, with protons passing directly or by way of the other molecules. It kept only paths on which the named etchant breaks the named bond, though a water may bind the centre too, and which leave the cluster's other bonds whole. So an attack by another of the molecules, on another bond or on a capping group may be faster. Most of that search ran on a quicker network that we taught to copy the potential, which then refined the lowest. All structures are closed shells, so no path by way of radicals, or of the solid's own electrons and holes, was searched.", "structures_and_vibrations": "B3LYP-D4 in PySCF, in a C-PCM continuum of water with SMD's radii (but at least 2 Å for metals), then converged the lowest candidates, followed each saddle downhill to both its ends by relaxations in short steps, and gave the vibrations, by differences of its forces. Its basis is def2-SVP on H to F, and def2-TZVP on heavier atoms without the main groups' f functions, with diffuse functions on N, chalcogens and halogens. Every structure, vibration and energy here is from DFT or beyond. ", "energies": "Final energies are single points by PySCF, in the def2-TZVPD basis with density fitting, in SMD's continuum of water at 25 °C, with SMD18's radii for Br and I and at least 2 Å for each metal. Elements past Kr have def2's scalar-relativistic core potentials, and there is no other relativity, no spin–orbit coupling and no counterpoise correction. The second continuum is C-PCM, with 1.2 times the van der Waals radii (1.32 Å for H, and at least 2.4 Å for metals) and no surface tensions. The values in a vacuum are on the same structures. There most ions with two or more negative charges don't bind their last electrons, which only the basis holds in. CCSD(T) is a composite estimate of its basis limit in a vacuum, with ωB97M-V's solvation energy added: Hartree–Fock in quadruple zeta, MP2's correlation extrapolated from triple and quadruple zeta (both by PySCF), and Psi4's DLPNO-CCSD(T) less its local MP2 in triple zeta, with its normal cut-offs, but for a tight one on pairs and looser ones on triples. The bases are jun-cc-pV(n+d)Z for H, B to F and Al to Cl, cc-pwCVnZ for the d block, and aug-cc-pwCVnZ less its highest diffuse shell for the heavier p block, with core potentials from Cu on. The d block's outer cores and the heavier p block's d shells are correlated, and other cores are frozen. On 14 small reactions of ours, the local approximation was 0.014 eV (0.6% of their mean size) from canonical CCSD(T) on average, and at most 0.04 eV (3%), and bound every complex a little too weakly.", "charges_and_bond_orders": "Charges, Wiberg's bond orders (both in intrinsic atomic orbitals) and frontier levels are ωB97M-V's in SMD. Atoms are numbered by their lines in that point's own structure, and angles are in degrees.", "free_energies": "A free energy adds to each method's energy the zero-point and thermal terms of a rigid rotor and harmonic oscillator, with Grimme's free-rotor entropy for soft modes, at 1 mol/L. Each state is the lowest arrangement that was found for it, with no symmetry number or entropy of conformers, so values are for one bond. Changes of conformer and of hydrogen bonds, the moves of protons away from an intermediate's centre or within the reactants' and products' complexes, and a metal's uptake of water are all taken to be fast.", "barriers_and_rates": "The barrier is the largest rise in free energy along the path, from the separate reactants, their complex, or any intermediate that is reached before that rise's top. B3LYP-D4, with estimated thermal terms, judges which minima off the path are so reached. But where such a minimum seemed deep enough to raise the barrier, and its way in lay within about 30 kJ/mol of that top, ωB97M-V at 25 °C settles it for all methods. Every method's barrier is along the path that is lowest by ωB97M-V, which needn't be its own lowest. Rates are Eyring's, with no tunnelling or recrossing. The continuum is that of pure water at 25 °C at every temperature, which is a rough stand-in for a hot or concentrated bath, and its own entropy is counted in the energy. Bringing molecules together costs a gas's entropy here, so a barrier from the separate reactants probably grows too fast with temperature, by roughly 15 kJ/mol in 100 K, and these rates give no reliable activation energy."}, "known_errors": "These calculations missed their check against measurements, in every method. On 31 measured rates of molecules in water, ωB97M-V's barriers are 13 kJ/mol (17%) off on average, which is over a hundredfold in rate. It orders 49 of 53 clearly different pairs of molecules' rates rightly, but its differences are about as far off as the measured ones are large. Against 19 etch rates of Si, Ge and their compounds, each taken as one site's barrier, it's 27 kJ/mol (30%) off, and orders only 16 of 21 clear pairs rightly, so it doesn't predict selectivities. Its 22 activation energies are 30 kJ/mol (51%) too low on average. No molecule tested an oxidation, fluoride's attack on Si, or any bond of Si or Ge but Si–O, and nothing tested HfO₂, ZrO₂, a low-k film or any III–V compound but AlN. In our own tests, three new searches in place of the one, with an earlier and less thorough way of following them up, moved 102 barriers by 4 kJ/mol (6%) on average, 13 of them by over 10, and by at most 26. Converging and vibrating the structures again in a triple-zeta basis on every atom moved 21 smaller cases' barriers by 1.2 kJ/mol (1.4%) on average, and by at most 4. The forces leave out the grid's response. Adding it, on a finer grid, moved 34 structures' free energies by 0.3 kJ/mol on average (0.4% of a typical barrier), and by at most 3.", "separate_reactants": {"about": "The zero of every level is the cluster alone at 1 mol/L, and the etchant together with its waters at 1 mol/L, each in the continuum.", "cluster": {"centre": "Si3", "centre's_charge": 1.87, "centre's_neighbours": [{"atoms": "Si3–C2", "group": "CH₂(O), which leaves", "length_ang": 1.866, "bond_order": 0.75, "charge": -0.49}, {"atoms": "Si3–O4", "group": "OH", "length_ang": 1.641, "bond_order": 0.76, "charge": -0.91, "hydrogen_bonds_accepted": 0, "angle_from_the_leaving_atom": 107}, {"atoms": "Si3–O5", "group": "OH", "length_ang": 1.642, "bond_order": 0.74, "charge": -0.92, "hydrogen_bonds_accepted": 0, "angle_from_the_leaving_atom": 112}, {"atoms": "Si3–O6", "group": "OH", "length_ang": 1.647, "bond_order": 0.75, "charge": -0.92, "hydrogen_bonds_accepted": 0, "angle_from_the_leaving_atom": 112}], "highest_filled_eV": -10.588, "lowest_empty_eV": 0.707}, "etchant_with_its_waters": {"molecules": "F⁻ + 3 H₂O", "highest_filled_eV": -11.043, "imaginary_modes_counted_as_real_per_cm": ["44i"]}}, "mechanism": "associative: the centre takes a new group, and the bond breaks afterwards", "lowest_path_found": [{"point": "the reactants' complex", "molecules": "SiCH₆O₄ + F⁻ + 3 H₂O", "free_energy_at_25_C_kJ_per_mol": {"ωB97M-V": 14.3, "PBE0-D3(BJ)": 6.3, "r²SCAN-D4": 1.0, "LC-ωPBE-D3(BJ)": 18.6, "CCSD(T)": 17.2, "ωB97M-V in C-PCM": 3.8}, "energy_without_thermal_terms_by_ωB97M-V_kJ_per_mol": -65.6, "centre": "Si2", "centre's_charge": 1.82, "centre's_neighbours": [{"atoms": "Si2–C5", "group": "CH₂(O), which leaves", "length_ang": 1.885, "bond_order": 0.74, "charge": -0.5}, {"atoms": "Si2–O1", "group": "OH", "length_ang": 1.651, "bond_order": 0.73, "charge": -0.92, "hydrogen_bonds_accepted": 0, "angle_from_the_leaving_atom": 110}, {"atoms": "Si2–O3", "group": "OH", "length_ang": 1.635, "bond_order": 0.77, "charge": -0.95, "hydrogen_bonds_accepted": 0, "angle_from_the_leaving_atom": 113}, {"atoms": "Si2–O4", "group": "OH", "length_ang": 1.64, "bond_order": 0.77, "charge": -0.96, "hydrogen_bonds_accepted": 0, "angle_from_the_leaving_atom": 109}]}, {"point": "saddle 1", "what": "Between the two ends of its descents, Si2–F7 forms.", "unstable_mode_per_cm": "144i", "that_mode_mostly_changes": ["Si2–F7"], "free_energy_at_25_C_kJ_per_mol": {"ωB97M-V": 35.7, "PBE0-D3(BJ)": 39.8, "r²SCAN-D4": 30.1, "LC-ωPBE-D3(BJ)": 45.7, "CCSD(T)": 39.1, "ωB97M-V in C-PCM": 33.2}, "energy_without_thermal_terms_by_ωB97M-V_kJ_per_mol": -48.2, "centre": "Si2", "centre's_charge": 1.79, "centre's_neighbours": [{"atoms": "Si2–C5", "group": "CH₂(O), which leaves", "length_ang": 1.891, "bond_order": 0.74, "charge": -0.48}, {"atoms": "Si2–O1", "group": "OH", "length_ang": 1.694, "bond_order": 0.64, "charge": -0.95, "hydrogen_bonds_accepted": 0, "angle_from_the_leaving_atom": 99}, {"atoms": "Si2–O3", "group": "OH", "length_ang": 1.67, "bond_order": 0.7, "charge": -0.89, "hydrogen_bonds_accepted": 1, "angle_from_the_leaving_atom": 118}, {"atoms": "Si2–O4", "group": "OH", "length_ang": 1.665, "bond_order": 0.73, "charge": -0.92, "hydrogen_bonds_accepted": 0, "angle_from_the_leaving_atom": 118}, {"atoms": "Si2–F7", "group": "F", "length_ang": 2.15, "bond_order": 0.23, "charge": -0.67, "hydrogen_bonds_accepted": 2, "angle_from_the_leaving_atom": 85}]}, {"point": "intermediate 1", "what": "an adduct", "molecules": "SiCH₆O₄F⁻ + 3 H₂O", "free_energy_at_25_C_kJ_per_mol": {"ωB97M-V": 23.5, "PBE0-D3(BJ)": 26.4, "r²SCAN-D4": 18.6, "LC-ωPBE-D3(BJ)": 32.2, "CCSD(T)": 23.7, "ωB97M-V in C-PCM": 14.7}, "energy_without_thermal_terms_by_ωB97M-V_kJ_per_mol": -58.5, "centre": "Si2", "centre's_charge": 1.81, "centre's_neighbours": [{"atoms": "Si2–C5", "group": "CH₂(O), which leaves", "length_ang": 1.905, "bond_order": 0.71, "charge": -0.48}, {"atoms": "Si2–O1", "group": "OH", "length_ang": 1.769, "bond_order": 0.54, "charge": -0.9, "hydrogen_bonds_accepted": 2, "angle_from_the_leaving_atom": 92}, {"atoms": "Si2–O3", "group": "OH", "length_ang": 1.688, "bond_order": 0.7, "charge": -0.93, "hydrogen_bonds_accepted": 0, "angle_from_the_leaving_atom": 121}, {"atoms": "Si2–O4", "group": "OH", "length_ang": 1.697, "bond_order": 0.67, "charge": -0.89, "hydrogen_bonds_accepted": 1, "angle_from_the_leaving_atom": 121}, {"atoms": "Si2–F7", "group": "F", "length_ang": 1.776, "bond_order": 0.44, "charge": -0.68, "hydrogen_bonds_accepted": 0, "angle_from_the_leaving_atom": 88}], "imaginary_modes_counted_as_real_per_cm": ["8i"]}, {"point": "saddle 2", "what": "Between the two ends of its descents, Si2–C5 breaks and H11 moves from O1 to C5.", "unstable_mode_per_cm": "526i", "that_mode_mostly_changes": ["C5–H11"], "free_energy_at_25_C_kJ_per_mol": {"ωB97M-V": 139.5, "PBE0-D3(BJ)": 140.5, "r²SCAN-D4": 129.1, "LC-ωPBE-D3(BJ)": 157.6, "CCSD(T)": 139.5, "ωB97M-V in C-PCM": 127.2}, "energy_without_thermal_terms_by_ωB97M-V_kJ_per_mol": 66.6, "centre": "Si2", "centre's_charge": 1.94, "centre's_neighbours": [{"atoms": "Si2–C5", "group": "CH₂(O), which leaves", "length_ang": 2.701, "bond_order": 0.17, "charge": -0.58}, {"atoms": "Si2–O1", "group": "OH", "length_ang": 1.651, "bond_order": 0.72, "charge": -0.95, "hydrogen_bonds_accepted": 1, "angle_from_the_leaving_atom": 73}, {"atoms": "Si2–O3", "group": "OH", "length_ang": 1.644, "bond_order": 0.74, "charge": -0.91, "hydrogen_bonds_accepted": 1, "angle_from_the_leaving_atom": 80}, {"atoms": "Si2–O4", "group": "OH", "length_ang": 1.647, "bond_order": 0.74, "charge": -0.91, "hydrogen_bonds_accepted": 0, "angle_from_the_leaving_atom": 87}, {"atoms": "Si2–F7", "group": "F", "length_ang": 1.632, "bond_order": 0.58, "charge": -0.61, "hydrogen_bonds_accepted": 0, "angle_from_the_leaving_atom": 174}], "other_changing_bonds": [{"atoms": "O1–H11", "length_ang": 1.052, "bond_order": 0.61}, {"atoms": "C5–H11", "length_ang": 1.767, "bond_order": 0.2}]}, {"point": "the products' complex", "molecules": "SiH₂O₃F⁻ + CH₄O + 3 H₂O", "free_energy_at_25_C_kJ_per_mol": {"ωB97M-V": -86.0, "PBE0-D3(BJ)": -87.6, "r²SCAN-D4": -101.5, "LC-ωPBE-D3(BJ)": -75.0, "CCSD(T)": -89.6, "ωB97M-V in C-PCM": -95.6}, "energy_without_thermal_terms_by_ωB97M-V_kJ_per_mol": -163.2, "centre": "Si2", "centre's_charge": 1.92, "centre's_neighbours": [{"atoms": "Si2–C5", "group": "CH₃(O), which leaves", "length_ang": 4.132, "bond_order": 0, "charge": -0.21}, {"atoms": "Si2–O1", "group": "OH", "length_ang": 1.643, "bond_order": 0.74, "charge": -0.96, "hydrogen_bonds_accepted": 0}, {"atoms": "Si2–O3", "group": "O", "length_ang": 1.581, "bond_order": 0.97, "charge": -1.09, "hydrogen_bonds_accepted": 2}, {"atoms": "Si2–O4", "group": "OH", "length_ang": 1.645, "bond_order": 0.73, "charge": -0.96, "hydrogen_bonds_accepted": 0}, {"atoms": "Si2–F7", "group": "F", "length_ang": 1.636, "bond_order": 0.58, "charge": -0.61, "hydrogen_bonds_accepted": 0}], "imaginary_modes_counted_as_real_per_cm": ["16i"]}], "barrier": {"at_25_C_kJ_per_mol": {"ωB97M-V": 139.5, "PBE0-D3(BJ)": 140.5, "r²SCAN-D4": 129.1, "LC-ωPBE-D3(BJ)": 157.6, "CCSD(T)": 139.5, "ωB97M-V in C-PCM": 127.2}, "range_over_the_methods_kJ_per_mol": 30.4, "that_range_as_percent_of_ωB97M-V's_barrier": 22, "by_ωB97M-V_it_runs": "from the separate reactants to saddle 2", "its_parts_by_ωB97M-V_kJ_per_mol": {"energy_in_a_vacuum": -21.0, "the_continuum": 87.6, "zero_point_energy": 10.2, "thermal_enthalpy": -6.7, "minus_T_times_entropy": 69.3}, "the_same_rise_by_the_structures'_B3LYP-D4_kJ_per_mol": 159.0}, "rates": [{"celsius": 25, "barrier_by_ωB97M-V_kJ_per_mol": 139.5, "log10_of_the_rate_per_second_with_1_mol_per_L_of_etchant": {"ωB97M-V": -11.6, "PBE0-D3(BJ)": -11.8, "r²SCAN-D4": -9.8, "LC-ωPBE-D3(BJ)": -14.8, "CCSD(T)": -11.6, "ωB97M-V in C-PCM": -9.5}, "log10_of_the_dilute_rate_constant_from_the_separate_reactants_by_ωB97M-V_L_per_mol_s": -11.6}, {"celsius": 80, "barrier_by_ωB97M-V_kJ_per_mol": 151.7, "log10_of_the_rate_per_second_with_1_mol_per_L_of_etchant": {"ωB97M-V": -9.6, "PBE0-D3(BJ)": -9.7, "r²SCAN-D4": -8.0, "LC-ωPBE-D3(BJ)": -12.3, "CCSD(T)": -9.6, "ωB97M-V in C-PCM": -7.8}}], "net_reaction": {"about": "That bond's reaction with the neutral reagent, between separate molecules in the continuum with no explicit water, each at 1 mol/L but for water, which is pure. Against eight measured equilibria, ωB97M-V's net reactions are 28 kJ/mol (109%) too favourable for the four in which HF replaces a borate's OH, and 6 (47%) off on average for the rest. Against the NBS tables (Wagman et al., J. Phys. Chem. Ref. Data 11, Suppl. 2, 1982), ωB97M-V in SMD hydrates a lone HF 14 kJ/mol (43%) too weakly, and a water 4 kJ/mol (16%) too strongly, which by itself makes the side with HF too high.", "smiles": "F + OC[Si](O)(O)O >> CO + O[Si](O)(O)F", "free_energy_at_25_C_kJ_per_mol": {"ωB97M-V": -152.4, "PBE0-D3(BJ)": -146.9, "r²SCAN-D4": -159.0, "LC-ωPBE-D3(BJ)": -147.7, "CCSD(T)": -155.0, "ωB97M-V in C-PCM": -155.8}, "energy_without_thermal_terms_by_ωB97M-V_kJ_per_mol": -148.8}, "starts_in_the_search": 7478, "series": ["Si(OH)₃ bound to an organic group, in which what changes is the group that leaves", "Si(OH)₃–CH₂OH with each etchant"], "structures_ang": {"the separate cluster": ["O -1.852 -0.685 -0.573", "C -0.728 0.120 -0.962", "Si 0.519 0.175 0.426", "O -0.168 1.027 1.649", "O 1.890 0.963 -0.014", "O 0.987 -1.332 0.895", "H -2.470 -0.739 -1.317", "H -1.045 1.150 -1.213", "H -0.238 -0.293 -1.863", "H 0.285 1.082 2.504", "H 2.515 0.527 -0.614", "H 0.305 -1.996 1.083"], "the reactants' complex": ["O 1.307 2.772 1.563", "Si 0.608 1.408 0.951", "O -0.438 2.011 -0.152", "O -0.140 0.594 2.162", "C 1.918 0.295 0.178", "O 1.425 -0.966 -0.318", "F -0.207 -1.865 1.497", "O -1.962 0.276 -1.491", "O 0.220 -0.894 -2.729", "O -2.501 -1.745 0.304", "H 1.904 2.673 2.319", "H -1.032 1.373 -0.643", "H -0.215 -0.398 2.012", "H 2.729 0.121 0.912", "H 2.382 0.819 -0.674", "H 0.831 -1.387 0.363", "H -2.214 -0.430 -0.846", "H -1.253 -0.139 -2.037", "H 0.720 -0.273 -3.281", "H 0.708 -0.920 -1.863", "H -3.156 -1.503 0.975", "H -1.635 -1.821 0.798"], "saddle 1": ["O 1.098 0.401 -2.791", "Si -0.053 0.536 -1.554", "O -0.316 -1.110 -1.454", "O -1.162 1.482 -2.360", "C 1.039 1.351 -0.243", "O 0.483 1.581 1.061", "F -1.587 0.588 -0.049", "O 0.785 -0.842 2.432", "O 1.667 -2.349 0.227", "O -1.917 -1.258 1.822", "H -1.877 -0.543 1.136", "H -1.042 -1.336 -0.855", "H -1.935 1.680 -1.810", "H 1.937 0.718 -0.137", "H 1.394 2.310 -0.668", "H -0.471 1.371 0.962", "H 1.418 -1.846 1.036", "H 0.811 0.061 2.041", "H -0.167 -1.079 2.348", "H 1.051 -2.002 -0.449", "H 1.402 1.235 -3.174", "H -2.556 -0.946 2.479"], "intermediate 1": ["O -0.965 0.771 0.785", "Si 0.413 1.551 -0.006", "O 0.095 2.996 0.807", "O -0.285 1.336 -1.538", "C 1.618 0.256 0.701", "O 1.051 -0.653 1.671", "F 1.812 2.309 -0.795", "O -1.988 -1.722 0.196", "O 0.460 -3.086 0.625", "O -1.806 -0.796 -2.445", "H -1.669 1.370 1.070", "H 0.710 3.704 0.570", "H 0.282 1.672 -2.248", "H 2.041 -0.336 -0.130", "H 2.468 0.783 1.168", "H 0.129 -0.351 1.790", "H -1.203 -2.300 0.314", "H -1.653 -0.821 0.432", "H 0.939 -3.179 -0.212", "H 0.775 -2.226 1.007", "H -1.958 -1.258 -1.591", "H -1.266 -0.020 -2.170"], "saddle 2": ["O -0.098 1.592 -0.605", "Si 1.091 1.301 0.502", "O 1.478 -0.270 0.796", "O 1.220 2.334 1.778", "C -1.230 0.452 1.593", "O -0.922 -0.995 1.528", "F 2.427 1.763 -0.314", "O -1.676 -1.996 -0.947", "O -0.178 -0.252 -2.621", "O 2.094 -1.620 -1.635", "H -0.829 1.231 0.059", "H 0.704 -0.781 1.157", "H 0.494 2.270 2.416", "H -1.082 0.776 2.641", "H -2.315 0.567 1.394", "H -1.321 -1.481 2.266", "H -1.204 -1.423 -1.585", "H -1.407 -1.655 -0.063", "H -0.432 0.110 -3.483", "H -0.159 0.513 -1.993", "H 1.986 -1.227 -0.744", "H 1.360 -1.210 -2.139"], "the products' complex": ["O -1.134 2.639 0.202", "Si -1.215 1.331 -0.789", "O -1.454 -0.061 -0.078", "O 0.097 1.389 -1.780", "C 1.378 -1.012 1.416", "O 0.158 -0.504 1.942", "F -2.485 1.725 -1.742", "O -0.789 -2.331 -1.199", "O 0.957 -0.997 -2.786", "O 0.302 2.135 2.478", "H -0.623 2.521 1.042", "H -1.069 -1.470 -0.749", "H 0.407 0.537 -2.181", "H 1.256 -2.044 1.043", "H 2.128 -1.020 2.221", "H -0.491 -0.376 1.181", "H -0.321 -2.832 -0.515", "H 1.755 -0.383 0.591", "H 0.352 -1.589 -2.265", "H 0.707 -1.132 -3.713", "H -0.199 2.330 3.285", "H 0.284 1.142 2.395"]}, "run_times": ["search by a learned potential (OrbMol-v2) plus a model of solvation, 3 runs (10 to 22 atoms): 67 to 1,024 s each on 16 vCPUs (AMD EPYC, Intel Xeon).", "convergence of saddles, with the descents to their ends, by B3LYP-D4 in C-PCM water, in PySCF, 2 runs (22 atoms): 369 to 425 s each on 8 vCPUs (AMD EPYC).", "relaxation of the lowest candidates by B3LYP-D4 in C-PCM water, in PySCF, 3 runs (22 atoms): 257 to 310 s each on 8 vCPUs (AMD EPYC).", "vibrations by B3LYP-D4 in C-PCM water, in PySCF, 5 runs (22 atoms): 330 to 480 s each on 16 vCPUs (AMD EPYC, Intel Xeon).", "relaxation of the lowest candidates by B3LYP-D4 in C-PCM water, in PySCF, 5 runs (2 to 12 atoms): 12 to 149 s each on 4 vCPUs (AMD EPYC, Intel Xeon).", "vibrations by B3LYP-D4 in C-PCM water, in PySCF, 5 runs (2 to 12 atoms): 7 to 205 s each on 4 vCPUs (AMD EPYC, Intel Xeon).", "search by a learned potential (OrbMol-v2) plus a model of solvation, 3 runs (2 to 8 atoms): 11 to 142 s each on 4 vCPUs (AMD EPYC).", "def2-TZVPD single points in PySCF, in four functionals in SMD water, and in ωB97M-V also in C-PCM and a vacuum, 10 runs (2 to 22 atoms): 11 to 886 s each on 4 vCPUs (AMD EPYC, Intel Xeon)."]}